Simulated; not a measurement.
{"formula": "Fe3Se4S2", "space_group": "Pm", "property": "effective masses", "method": {"name": "r²SCAN without spin–orbit coupling or phonons, as the bare bands' conductivity masses, averaged over each edge's carriers at 300 K", "program": "The DFT code and BoltzTraP2 26.3.1", "known_error": "We have no test on the edges of a gap that may lie between d levels, whose masses depend strongly on the functional."}, "notes": ["A carrier's mass is the harmonic mean over directions.", "The distance to the next band is the least at one k-point, among the states within 0.1 eV of the edge.", "Coordinates of k are in the reciprocal axes of the conventional cell."], "caution": "Some of these results are doubtful; see the notes after them.", "values": {"electron_mass_mₑ": 2.2, "electron_masses_by_direction_mₑ": {"at 10° from the normal to the ab plane": 1.2, "along b": 2.8, "at 10° from a": 7.2}, "electron_density_of_states_mass_mₑ": 3.0, "effective_density_of_conduction_states_at_300_K_per_cm3": 1.3e+20, "conduction_bottom_at": "zone-boundary point k = (0.5, 0.5, −0.5)", "distance_to_the_next_conduction_band_eV": 0.04, "hole_mass_mₑ": 0.94, "hole_masses_by_direction_mₑ": {"at 18° from [10−1]": 0.58, "along b": 1.2, "at 4° from [101]": 1.5}, "hole_density_of_states_mass_mₑ": 1.4, "effective_density_of_valence_states_at_300_K_per_cm3": 4.1e+19, "valence_top_at": "near k = (0.42, 0, 0.29)", "distance_to_the_next_valence_band_eV": 0.02}, "structure": {"cell": {"a": 7.421, "b": 3.517, "c": 10.815, "beta": 99.01}, "sites": [["Fe", "1a", 0, 0, 0], ["Fe", "1a", 0.3325, 0, 0.6751], ["Fe", "1a", 0.6648, 0, 0.3348], ["Fe", "1b", 0.1686, 0.5, 0.3447], ["Fe", "1b", 0.4979, 0.5, 0.0052], ["Fe", "1b", 0.8373, 0.5, 0.6785], ["Se", "1a", 0.0167, 0, 0.6244], ["Se", "1a", 0.3153, 0, 0.0566], ["Se", "1a", 0.3484, 0, 0.2878], ["Se", "1a", 0.6506, 0, 0.7273], ["Se", "1a", 0.6817, 0, 0.9533], ["Se", "1a", 0.9833, 0, 0.3942], ["Se", "1b", 0.6524, 0.5, 0.4794], ["Se", "1b", 0.9857, 0.5, 0.1448], ["S", "1b", 0.0124, 0.5, 0.8663], ["S", "1b", 0.3218, 0.5, 0.8124], ["S", "1b", 0.3414, 0.5, 0.5367], ["S", "1b", 0.6737, 0.5, 0.1984]], "relaxed_in": "r²SCAN", "starting_structure": "a calculated one from the Materials Project"}, "ground_state": {"method": "r²SCAN", "program": "dft", "energy_above_hull_meV_per_atom": 47, "magnetic_order": "none"}, "notes_on_the_results": {"notes": ["HSE06 puts the conduction bottom near k = (0.41, 0, 0.33), so the electrons' masses may differ from these.", "The gap of these bands, 0.82 eV, is well under HSE06's with spin–orbit coupling, 1.52, but HSE06 can overstate the gaps of such compounds, so either may be the nearer.", "The remaining notes are on the crystal's structure and ground state.", "At its size, the gap in r²SCAN is typically 20 to 40% too narrow, by our tests, and can be under half the real one."]}, "run_times": {"this_property": ["r²SCAN single point with band energies, 5 runs (18 atoms, 96 k-points): from 16 s (bands at 59 k-points) to 82 s (bands at 320 k-points) on 16 vCPUs (AMD EPYC), summing to 3.9 min.", "r²SCAN single point with band energies (18 atoms, 96 k-points, bands at 1 k-point): 26 s on 4 vCPUs (AMD EPYC).", "BoltzTraP2, band interpolation and Boltzmann transport (18 atoms, 11 bands, 557 irreducible k-points): 6 s on 4 vCPUs (AMD EPYC).", "Together these used 65 vCPU-minutes."]}}